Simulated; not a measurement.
{"formula": "BaAg2RuF8", "space_group": "P2/m", "property": "infrared spectrum", "method": {"name": "r²SCAN, from the harmonic vibrations at Γ and the Born charges, with those charges from Berry phases, and with the electronic permittivity in HSE06", "program": "dft", "known_error": "In our tests of r²SCAN on 200 measured infrared and Raman lines of 41 crystals, half of the frequencies were within 1.6% and nine in ten within 7%, soft ones worst, but no intensity was compared with a measurement; none of those tests was on a magnet."}, "notes": ["In our tests HSE06's electronic permittivity was 5% below the measured one in MnO, and 7 to 25% below PBEsol+U's in four oxides.", "By symmetry, the optical modes are 8Ag + 7Bg, seen in Raman spectra alone; and 7Au + 11Bu, seen in infrared spectra alone.", "Only a few kinds of bond are examined in naming a mode's motion, so it may also stretch others.", "The lines are at their harmonic, transverse frequencies. Stability away from Γ wasn't calculated. Intensities are areas, averaged over directions and for a mole of the formula as it's written. A relative one has the largest as 100, and is null where symmetry forbids the line. Brackets give the direction of the field that is absorbed. Only the main shares of the kinetic energy are given.", "The remaining notes are on the crystal's structure and ground state.", "r²SCAN can choose the wrong magnetic order, or give one to a crystal that really has none."], "caution": "Some of these results are doubtful; see the notes after them.", "values": {"infrared_active_lines": 18, "strongest_line_cm-1": 571, "its_intensity_km_per_mol": 764, "total_intensity_km_per_mol": 2898, "highest_polar_longitudinal_frequency_cm-1": 637, "lines": [{"frequency_cm-1": 43, "symmetry": "Bg", "relative_intensity": null, "raman_active": true, "kinetic_energy": "Ag 98%"}, {"frequency_cm-1": 44, "symmetry": "Bu (⊥ b)", "relative_intensity": 5, "raman_active": false, "kinetic_energy": "F 42%, Ba 29%, Ru 24%", "motion": "shifts RuF₆ groups"}, {"frequency_cm-1": 61, "symmetry": "Bu (⊥ b)", "relative_intensity": 2, "raman_active": false, "kinetic_energy": "Ag 56%, Ba 32%"}, {"frequency_cm-1": 72, "symmetry": "Bg", "relative_intensity": null, "raman_active": true, "kinetic_energy": "Ag 81%, F 19%"}, {"frequency_cm-1": 84, "symmetry": "Au (∥ b)", "relative_intensity": 0, "raman_active": false, "kinetic_energy": "Ag 52%, Ba 34%"}, {"frequency_cm-1": 85, "symmetry": "Bu (⊥ b)", "relative_intensity": 4, "raman_active": false, "kinetic_energy": "Ba 42%, F 29%, Ru 25%"}, {"frequency_cm-1": 90, "symmetry": "Ag", "relative_intensity": null, "raman_active": true, "kinetic_energy": "F 79%, Ag 21%", "motion": "turns RuF₆ groups"}, {"frequency_cm-1": 98, "symmetry": "Bg", "relative_intensity": null, "raman_active": true, "kinetic_energy": "F 92%", "motion": "turns RuF₆ groups"}, {"frequency_cm-1": 114, "symmetry": "Bu (⊥ b)", "relative_intensity": 0, "raman_active": false, "kinetic_energy": "Ag 49%, Ba 29%"}, {"frequency_cm-1": 122, "symmetry": "Ag", "relative_intensity": null, "raman_active": true, "kinetic_energy": "Ag 77%, F 23%"}, {"frequency_cm-1": 140, "symmetry": "Au (∥ b)", "relative_intensity": 16, "raman_active": false, "kinetic_energy": "Ba 41%, F 30%, Ru 25%"}, {"frequency_cm-1": 166, "symmetry": "Bg", "relative_intensity": null, "raman_active": true, "kinetic_energy": "F 97%"}, {"frequency_cm-1": 170, "symmetry": "Bu (⊥ b)", "relative_intensity": 31, "raman_active": false, "kinetic_energy": "F 81%"}, {"frequency_cm-1": 181, "symmetry": "Bu (⊥ b)", "relative_intensity": 1, "raman_active": false, "kinetic_energy": "F 84%", "motion": "bends RuF₆ groups"}, {"frequency_cm-1": 190, "symmetry": "Au (∥ b)", "relative_intensity": 3, "raman_active": false, "kinetic_energy": "F 99%", "motion": "bends RuF₆ groups"}, {"frequency_cm-1": 192, "symmetry": "Bg", "relative_intensity": null, "raman_active": true, "kinetic_energy": "F 91%", "motion": "turns RuF₆ groups"}, {"frequency_cm-1": 200, "symmetry": "Ag", "relative_intensity": null, "raman_active": true, "kinetic_energy": "F 100%"}, {"frequency_cm-1": 205, "symmetry": "Bu (⊥ b)", "relative_intensity": 31, "raman_active": false, "kinetic_energy": "F 83%, Ba 17%"}, {"frequency_cm-1": 224, "symmetry": "Bg", "relative_intensity": null, "raman_active": true, "kinetic_energy": "F 100%", "motion": "bends RuF₆ groups"}, {"frequency_cm-1": 243, "symmetry": "Ag", "relative_intensity": null, "raman_active": true, "kinetic_energy": "F 100%", "motion": "bends RuF₆ groups"}, {"frequency_cm-1": 253, "symmetry": "Au (∥ b)", "relative_intensity": 43, "raman_active": false, "kinetic_energy": "F 91%"}, {"frequency_cm-1": 266, "symmetry": "Ag", "relative_intensity": null, "raman_active": true, "kinetic_energy": "F 100%", "motion": "bends RuF₆ groups"}, {"frequency_cm-1": 272, "symmetry": "Bu (⊥ b)", "relative_intensity": 4, "raman_active": false, "kinetic_energy": "F 89%", "motion": "bends RuF₆ groups"}, {"frequency_cm-1": 276, "symmetry": "Au (∥ b)", "relative_intensity": 4, "raman_active": false, "kinetic_energy": "F 96%", "motion": "bends RuF₆ groups"}, {"frequency_cm-1": 285, "symmetry": "Bu (⊥ b)", "relative_intensity": 5, "raman_active": false, "kinetic_energy": "F 76%, Ru 24%", "motion": "bends RuF₆ groups"}, {"frequency_cm-1": 309, "symmetry": "Au (∥ b)", "relative_intensity": 10, "raman_active": false, "kinetic_energy": "F 86%", "motion": "bends RuF₆ groups"}, {"frequency_cm-1": 337, "symmetry": "Ag", "relative_intensity": null, "raman_active": true, "kinetic_energy": "F 99%"}, {"frequency_cm-1": 465, "symmetry": "Ag", "relative_intensity": null, "raman_active": true, "kinetic_energy": "F 100%", "motion": "stretches Ru–F antisymmetrically"}, {"frequency_cm-1": 466, "symmetry": "Bg", "relative_intensity": null, "raman_active": true, "kinetic_energy": "F 100%", "motion": "stretches Ru–F antisymmetrically"}, {"frequency_cm-1": 506, "symmetry": "Bu (⊥ b)", "relative_intensity": 64, "raman_active": false, "kinetic_energy": "F 71%, Ru 29%", "motion": "stretches Ru–F antisymmetrically"}, {"frequency_cm-1": 540, "symmetry": "Au (∥ b)", "relative_intensity": 57, "raman_active": false, "kinetic_energy": "F 67%, Ru 33%", "motion": "stretches Ru–F antisymmetrically"}, {"frequency_cm-1": 571, "symmetry": "Bu (⊥ b)", "relative_intensity": 100, "raman_active": false, "kinetic_energy": "F 70%, Ru 30%", "motion": "stretches Ru–F antisymmetrically"}, {"frequency_cm-1": 571, "symmetry": "Ag", "relative_intensity": null, "raman_active": true, "kinetic_energy": "F 100%", "motion": "stretches Ru–F symmetrically"}]}, "structure": {"cell": {"a": 4.468, "b": 7.69, "c": 5.519, "beta": 95.63}, "sites": [["Ag", "2i", 0, 0.253, 0], ["Ba", "1g", 0.5, 0, 0.5], ["Ru", "1h", 0.5, 0.5, 0.5], ["F", "2m", 0.0216, 0, 0.7555], ["F", "2n", 0.1402, 0.5, 0.2875], ["F", "4o", 0.3828, 0.3112, 0.7094]], "relaxed_in": "r²SCAN", "starting_structure": "a calculated one from the Alexandria database"}, "ground_state": {"method": "r²SCAN", "program": "dft", "energy_above_hull_meV_per_atom": 63, "magnetic_order": "antiferromagnetic", "kind_of_order_is_decided_in_this_method": false}, "notes_on_the_results": {"notes": ["Those differ slightly, which adds to the error of any difference between the runs, and can by itself fail a check.", "The Born charges, as means over directions and each element's atoms, are 1.33 for Ag, 2.76 for Ba, 3.97 for Ru and −1.17 for F. A line's dipole needn't follow from the mean Born charges, since their principal values run from 0.94 to 1.55 for Ag, from 3.14 to 4.93 for Ru and from −2.30 to −0.52 for F.", "The remaining notes are on the crystal's structure and ground state.", "The magnetic order is undecided, since the lowest states are too close to rank with confidence.", "The gap depends on the order: in r²SCAN and on the same k-points, another state, with a net moment of 2.0 μB per formula unit, has a gap that is 0.18 eV narrower.", "Without a U, the gap in r²SCAN of a compound with moments on an open d shell can be several times too narrow.", "The ground state leaves out spin–orbit coupling, which is strong on Ru, and can change or remove the moments, and with them the order and any gap."]}, "run_times": {"this_property": ["r²SCAN finite-difference Γ-point phonons with their ground state (24 atoms, 120 k-points, spin-polarised): 44 min on 16 vCPUs (Intel Xeon).", "r²SCAN single point with Berry-phase polarisation, 22 runs (24 atoms, 175 k-points, spin-polarised): 31 s to 4.1 min each on 16 vCPUs, summing to 42 min.", "HSE06 single point (24 atoms, 24 k-points, spin-polarised): 56 s on 16 vCPUs (AMD EPYC).", "HSE06 DFPT permittivity and Born charges with their ground state (24 atoms, 24 k-points, further k-points of its own for the field's response, spin-polarised): 12 min on 32 vCPUs (AMD EPYC).", "r²SCAN finite-difference Γ-point phonons with their ground state (24 atoms, 432 k-points, spin-polarised): 4.8 h on 16 vCPUs (AMD EPYC).", "Together these used 106 vCPU-hours."]}}